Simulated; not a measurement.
{"formula": "LiPN2", "space_group": "I-42d", "property": "Pockels effect", "method": {"name": "r²SCAN perturbation theory for χ⁽²⁾, the Raman tensors, the Born charges and the vibrations at Γ, in a clamped cell at 0 K and at low optical frequency", "program": "The DFT code for χ⁽²⁾, the Raman tensors and the refractive indices for the vibrations, the Born charges and the clamped permittivity for the crystal's structure, with our own scripts for combining those by Veithen, Gonze and Ghosez's formula", "known_error": "In our tests on ten bulk crystals with gaps over 1.5 eV in r²SCAN, a main entry was typically 16% from the measured one and 0.6 to 1.3 times it, but three or four times off against films of AlN and GaN, and other entries were rougher."}, "notes": ["r is in Voigt's notation, with x, y and z along a, b and c. Symmetry gives the entries that aren't listed, and all change sign in the inverted crystal.", "Each largest value is over all polarisations of the light and directions of the field. The field's sense, which isn't given, is the one that makes r positive, and its parts' signs follow that.", "A field E changes the refractive index n by −n³rE/2.", "The remaining notes are on the crystal's structure and ground state.", "The gap in r²SCAN is typically 20 to 30% too narrow, by our tests."], "structure": {"cell": {"a": 4.527, "c": 7.252}, "sites": [["Li", "4a", 0, 0, 0], ["P", "4b", 0, 0, 0.5], ["N", "8d", 0.3314, 0.25, 0.125]], "relaxed_in": "r²SCAN", "starting_structure": "a measured one from the Crystallography Open Database"}, "values": {"largest_r_pm_per_V": 0.84, "largest_n3r_pm_per_V": 6.77, "largest_n3r_over_the_permittivity_along_the_field_pm_per_V": 0.84, "of_the_largest_r": {"light_polarised": "at θ = 45° from z and φ = 45° from x", "field": "at θ = 83° from z and φ = 45° from x", "electrons_part_pm_per_V": 0.82, "ions_part_pm_per_V": 0.01, "clamped_permittivity_along_the_field": 8.04, "vibrations_that_give_most": [{"frequency_cm-1": 567, "part_pm_per_V": 0.2, "kinetic_energy": "66% on P and 30% on N"}, {"frequency_cm-1": 365, "part_pm_per_V": 0.19, "kinetic_energy": "91% on N"}, {"frequency_cm-1": 428, "part_pm_per_V": -0.15, "kinetic_energy": "86% on Li"}]}, "r_pm_per_V": {"r41": -0.83, "r63": -0.2}, "electrons_parts_pm_per_V": {"r41": -0.78, "r63": -0.82}, "ions_parts_pm_per_V": {"r41": -0.05, "r63": 0.61}, "refractive_indices_for_light_polarised": {"across c": 1.986, "along c": 2.032}}, "ground_state": {"method": "r²SCAN", "program": "dft", "energy_above_hull_meV_per_atom": 0, "magnetic_order": "none"}, "notes_on_the_results": {"notes": ["The electrons' response keeps r²SCAN's own gap, which is about 4.3 eV on its k-mesh, though a mesh can miss the band edges. The cell is clamped, as above its acoustic resonances, so the part that a piezoelectric strain adds is left out.", "The product n³r is largest for about the same light and field as r.", "The ratio of n³r to the clamped permittivity along the field is largest for about the same light and field as r.", "The structure was relaxed with older ones. The vibrations and the Born charges have the older ones too."]}, "run_times": {"this_property": ["r²SCAN DFPT Γ-point phonons, permittivity and Born charges with their ground state (8 atoms, 5×5×5 k-mesh, further k-points of its own for the field's response): 21 s on 4 vCPUs (AMD EPYC).", "r²SCAN DFPT Raman tensors and χ⁽²⁾ with their ground state (8 atoms, 4×4×4 k-mesh, further k-points of its own for the field's response): 16 s on 16 vCPUs (Intel Xeon).", "Together these used 5.8 vCPU-minutes."]}}